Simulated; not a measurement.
{"formula": "Sr4PdAg", "space_group": "C2/c", "property": "relaxed structure and formation energy", "method": {"name": "r²SCAN", "program": "dft", "known_error": "On alloys and other crystals with few anions or none in our tests, it missed measured formation enthalpies by 0.05 eV per atom and volumes by 1.5% on average. Its competing phases and elements may have used any of our builds. Put on one zero, their energies agreed within 0.13 meV per atom in nine of ten, but about one magnetic run in fifty ended in another state."}, "notes": ["A learned potential took the relaxation's first steps, and DFT finished it. No distortion of lower symmetry was looked for, except any that an order of spins or orbitals brings, so the crystal may be unstable against one.", "The hull is built from a list of measured and predicted phases of these elements, in the same method. Most of those were relaxed by a learned potential and then loosely by DFT, which in a few left the potential's cell as it was.", "In our tests the cohesive energies of 22 transition metals missed by 0.4 eV per atom on average, and a compound carries its elements' errors in proportion.", "The states at the Fermi level are averaged over about 0.1 eV.", "A label such as Sr1 counts that element's sites, in the structure's order.", "The formation energy is relative to fcc Sr (ferromagnetic in r²SCAN, unlike the real metal; the moments lower that metal by about 8 meV per Sr atom), fcc Pd (ferromagnetic in r²SCAN, unlike the real metal; the moments lower that metal by about 10 meV per Pd atom) and fcc Ag.", "Our list of phases has no other structure of this formula, so none was compared."], "caution": "Some of these results are doubtful; see the notes after them.", "structure": {"cell": {"a": 10.141, "b": 14.776, "c": 7.28, "beta": 125.42}, "sites": [["Sr", "8f", 0.1235, 0.176, 0.0974], ["Sr", "8f", 0.2073, 0.4414, 0.2678], ["Pd", "4e", 0, 0.0023, 0.25], ["Ag", "4e", 0, 0.635, 0.25]], "relaxed_in": "r²SCAN", "before_relaxation": {"source": "a calculated one from the Alexandria database", "space_group": "C2/c", "cell": {"a": 10.151, "b": 14.823, "c": 7.253, "beta": 124.71}, "sites": [["Sr", "8f", 0.1227, 0.1754, 0.0956], ["Sr", "8f", 0.2065, 0.4403, 0.2701], ["Pd", "4e", 0, 0.0013, 0.25], ["Ag", "4e", 0, 0.6352, 0.25]]}}, "values": {"formation_energy_eV_per_atom": -0.3, "energy_above_hull_meV_per_atom": 36, "cohesive_energy_eV_per_atom": 2.66, "band_gap_eV": 0.0, "states_at_fermi_level_per_eV_per_atom": 0.58, "unenhanced_sommerfeld_coefficient_mJ_per_K2_per_mol_of_atoms": 1.37, "density_g_per_cm3": 4.22, "volume_Å3_per_atom": 37.04, "magnetic_order": "none", "dimensions_of_bonding": 3, "is_polar": false, "nearest_neighbours_Å": {"Sr–Pd": 3.12, "Sr–Ag": 3.27}, "neighbours": {"Sr1": "2 Pd at 3.32 and 3.35 Å, 2 Ag at 3.36 and 3.48 Å and 8 Sr at 3.74 to 4.28 Å", "Sr2": "2 Pd at 3.12 and 3.17 Å, 2 Ag at 3.27 and 3.51 Å and 9 Sr at 3.74 to 4.28 Å", "Pd": "8 Sr at 3.12 to 3.35 Å and 2 Pd at 3.64 Å", "Ag": "8 Sr at 3.27 to 3.51 Å"}, "lowest_mixture_of_other_formulas": [{"formula": "SrAg", "space_group": "Pnma", "share_of_atoms": 0.333, "formation_energy_eV_per_atom": -0.289, "structure_is_from": "the Materials Project"}, {"formula": "Sr7Pd3", "space_group": "Pnma", "share_of_atoms": 0.333, "formation_energy_eV_per_atom": -0.425, "structure_is_by_analogy": true}, {"formula": "Sr4Pd", "space_group": "I4/mmm", "share_of_atoms": 0.333, "formation_energy_eV_per_atom": -0.294, "structure_is_from": "OQMD"}], "energy_above_that_mixture_meV_per_atom": 36}, "notes_on_the_results": {"notes": ["In a separate calculation of its elastic constants at 0 K, a strain lowered the structure's energy, so it came out mechanically unstable. These values are for it undistorted.", "No lower state came from starting with parallel or opposed spins. The first, coarse run had moments, which died in the relaxation."]}, "run_times": {"relaxation_and_ground_state": ["The learned potential PET-MAD, first guess at the structure, which DFT may not use (12 atoms): 14 s on 4 vCPUs (AMD EPYC).", "r²SCAN single point, 2 runs (12 atoms): 12 s (80 k-points, light settings) and 27 s (24 k-points, spin-polarised) on 4 vCPUs (AMD EPYC).", "r²SCAN single point, 9 runs (12 atoms, 80 k-points, spin-polarised, light settings): 25 s to 2.0 min each on 16 vCPUs, summing to 8.0 min.", "r²SCAN relaxation, 2 runs (12 atoms): 48 s (224 k-points, 3 steps) and 92 s (90 k-points, spin-polarised, 5 steps) on 16 vCPUs (Intel Xeon).", "r²SCAN single point with band energies (12 atoms, 120 k-points, bands at 145 k-points): 36 s on 16 vCPUs (Intel Xeon).", "Together these used 3.0 vCPU-hours."]}}